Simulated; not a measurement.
{"property": "capture of carriers at a defect's level", "host": "monoclinic HfO₂", "formula": "HfO2", "space_group": "P2_1/c", "defect": "Ba on a site of Hf next to Mg on a site of Hf", "symbol": "Ba_Hf–Mg_Hf", "level": "(-2/-3)", "series": ["Capture at the levels of Ba_Hf–Mg_Hf in monoclinic HfO₂", "Capture at the (-2/-3) level of Ba_Hf in monoclinic HfO₂, alone and with a neighbouring defect", "Capture at the (-2/-3) level of Mg_Hf in monoclinic HfO₂, alone and with a neighbouring defect"], "method": "Every value is calculated by DFT, and not measured, in our plane-wave PAW DFT code. Each is under its method's name: the screened hybrid HSE06; DD-r²SCAN, which is r²SCAN with a share of 1/ε∞ = 0.22 of unscreened exact exchange; the middle-range hybrid HISS; or plain r²SCAN, whose gap is too narrow. The cell has 144 sites, on r²SCAN's lattice, with one mean-value k-point and smooth cutoffs centred on 510 eV (HSE06 and HISS) and 540 eV (DD-r²SCAN and r²SCAN). Each charge's start came from a search of many sites, shapes and spins in r²SCAN and HSE06, on an earlier build. HSE06 relaxed those starts. To find two states that a downhill path joins, one charge's structure is then given the other charge and relaxed. Each method relaxed both states at those spins, and followed each along the line through the minima, with closed shells kept unpolarised. Lower electronic states were searched for at both minima's structures, and not at the other points. The points take a looser SCF tolerance than the default, which moved a test's energy by under 0.2 meV. Where the carrier leaves its orbital on the defect, the difference of the two curves is extended as a straight line. Levels have Kumagai and Oba's correction (Phys. Rev. B 89, 195205), and count from that method's own band edges. The ions beyond the cell are added, as a second vibration that a point charge displaces, to the relaxation energies, Huang–Rhys factors, light, barriers and cross-sections. Cross-sections follow Alkauskas, Yan and Van de Walle (Phys. Rev. B 90, 075202), on each method's anharmonic curves. All take HSE06's electron–phonon coupling with the bands within 26 meV of the edge, uncorrected for the cell's charge, and a point charge's Sommerfeld factor at HSE06's harmonic mean mass. That analysis is by our own code. There is no spin–orbit coupling, dispersion term, vibrational entropy or narrowing of the gap by vibrations.", "lab_check": {"result": "This kind missed most of the marks that were set before it was compared with measurements. Only its levels passed. The figures are HSE06's, mostly for Si, Ge and GaN, and no gate oxide or silicon nitride was checked.", "levels": "Passed in HSE06 and DD-r²SCAN, and missed in the other two. 55 of 57 were found, and missed by 0.13 eV on average (10% of the gap), and by up to 0.67. DD-r²SCAN's missed by 0.13, HISS's by 0.18 and r²SCAN's by 0.28. Differences within a host missed by 0.14 eV, which is 90% of their mean size, though those over 0.2 eV had the right sign in 93% of pairs. The only three in oxides (Ga₂O₃ and ZnO) were all about 0.4 eV too shallow (34 to 71% of their depth). HSE06's gaps of GaN and AlN are 8% too narrow, and the other hybrids' 5 to 16% too wide. Oxides' gaps may be further off.", "relaxation_energies": "Missed. 20 were too large by 0.17 eV on average (53% of the measured mean), as an offset and not a factor, and the other hybrids' were larger still. In GaN about 0.07 eV of that comes from how the measured ones are defined. Changes within a host were good to 28%, and those over 0.1 eV had the right sign in 96% of pairs. Ten phonon energies were 37% too low, largely as they leave out the ions beyond the cell.", "light": "Missed. All 16 energies were too low, by 0.45 eV on average (17%; DD-r²SCAN's missed by 12% and HISS's by 11%) and by up to 1.3 in ZnO, though changes over 0.2 eV within a host all had the right sign. Ten widths in GaN were within 11% on average, but their order was unreliable.", "cross_sections": "Missed badly. 30 of 44 got a value. The 16 that release under three times their relaxation energy were off by a median factor of 10, and by up to 10⁵. The other 14 were off by a median factor of about 6,000, and by up to 10¹⁰ or more, nearly all too low, as were all 7 at attractive centres.", "barriers": "Missed. The cross-sections' own had a value for only 11, which missed by 0.02 eV on average, or as much as their size. Of the 16 classical barriers on the curves, 8 were under 0.1 eV, and the rest were 0.12 to 2.3 eV. So a high barrier or a small cross-section here doesn't show that the real capture is slow."}, "known_error": "A random sample, of 69 levels of 25 defects, was repeated in HSE06 in a cell about twice as large, at one k-point. In gaps over 2 eV the levels moved by 0.3% of the gap on average, the relaxation energies by 1.5% of their mean and the barriers by 5% of theirs. In narrower gaps those were 1.3%, 7% and 27%, the last mostly in a few cases. Cross-sections typically moved under twofold, but at worst by over 10⁵ (in Ge). By the later, fuller set of those repeats, about one in nine distances between the minima, and one in seven Huang–Rhys factors, moved by 10% or more. Searching 26 crossings in all coordinates changed their barriers by about 20% of their mean, and lowered 5 by over 0.1 eV. In a small cell, VASP's HSE06 repeated 172 sums of the two relaxation energies to 0.3% of their mean in the wider gaps, and to 0.5% in the narrower. In one more it ended in another electronic state, and was 55% higher. A barrier that rests on an extended curve is rough. Searching 61 defects again, with three times the random moves, found a lower state at 7 of their 183 stable charges (4%).", "definitions": "Q is the mass-weighted distance along the straight line from the higher charge's minimum (x = 0) to the lower's (x = 1). A charge's relaxation energy is its energy at the other's structure above its own minimum. Its phonon energy is from the cell's curvature along Q about that minimum, and its Huang–Rhys factor counts the phonons in its relaxation. A barrier on the curves is the least classical energy at which the two states meet, with the carrier at its band's edge. Tunnelling or a crossing off the line can make a real activation energy far lower, and a repulsive centre's field adds to it. Marcus's is (released − λ)²/4λ, for the mean relaxation energy λ, where the two are within twofold. A capture is inverted if it releases more than the final charge's relaxation energy. Light's energies are vertical ones, between the level and that band's edge. They're given where they lie in the gap and both charges keep the carrier on the defect, and don't show that it glows. A width is at half height, for a Gaussian. It takes one vibration along the line for all those in the cell, and so is narrower than they would give wherever soft and stiff ones both take part. A cross-section is for direct capture by many phonons alone, into one final structure, and is the coefficient over √(3kT/m), with the density-of-states mass. It leaves out capture through excited or hydrogen-like states, other vibrations, Auger capture and light, so a real one can be far larger. The carrier is taken to be in its band, though many oxides trap holes by themselves. A host's atom between the sites, with an empty site beside it, has sometimes just swung aside by about 1 Å, with its bonds whole. A small v is a vacancy.", "notes_with_values_in_HSE06_unless_they_name_another_method": ["In this host HSE06 traps a hole with no defect, about 0.11 eV from its band's edge. So a defect binds one only by as much as its level is deeper than that.", "Some of these results are doubtful; see the notes after them."], "band_gap_eV": {"HSE06": 5.72, "DD-r²SCAN": 6.58, "HISS": 6.58, "r²SCAN": 4.59}, "level_above_valence_band_eV": {"HSE06": 2.67, "DD-r²SCAN": 2.98, "HISS": 3.29, "r²SCAN": 1.7}, "distance_between_the_minima_u½Å": {"HSE06": 4.03, "DD-r²SCAN": 4.05, "HISS": 4.14, "r²SCAN": 4.05}, "longest_move_of_an_atom_Å": {"HSE06": 0.41, "DD-r²SCAN": 0.4, "HISS": 0.42, "r²SCAN": 0.4}, "part_of_each_relaxation_energy_from_ions_beyond_the_cell_eV": 0.28, "states": [{"charge": -2, "net_spin_μB": 0, "structure_in_HSE06": "One O lies between the sites, with 1 O at 1.44 Å, 1 Mg at 2.01 Å, 2 Hf at 2.14 to 2.73 Å and 1 Ba at 2.65 Å. One Ba lies 0.70 Å from a 7-fold site of Hf, with 9 O at 2.36 to 3.29 Å. One Mg lies 0.44 Å from a 7-fold site of Hf, with 6 O at 1.97 to 2.39 Å. A 3-fold site of O is empty, 1.24 Å from the O, 1.42 Å from the Ba and 2.41 Å from the Mg.", "relaxation_energy_eV": {"HSE06": 2.51, "DD-r²SCAN": 2.62, "HISS": 3.07, "r²SCAN": 1.7}, "phonon_energy_meV": {"HSE06": 54, "DD-r²SCAN": 54, "HISS": 57, "r²SCAN": 48}, "Huang_Rhys_factor": {"HSE06": 45.0, "DD-r²SCAN": 47.0, "HISS": 52.0, "r²SCAN": 33.0}}, {"charge": -3, "net_spin_μB": 1, "structure_in_HSE06": "One Ba lies 0.54 Å from a 7-fold site of Hf, with 8 O at 2.37 to 3.13 Å. One Mg lies 0.32 Å from a 7-fold site of Hf, with 6 O at 1.98 to 2.34 Å. Those two atoms are 3.58 Å apart. Of the host's other atoms, these have drawn together: O–Hf from 3.57 to 2.71 Å.", "relaxation_is_a_rough_one_from_an_extended_curve_in": "HSE06, DD-r²SCAN, HISS and r²SCAN", "relaxation_energy_eV": {"HSE06": 4.03, "DD-r²SCAN": 4.13, "HISS": 4.45, "r²SCAN": 3.63}, "phonon_energy_meV": {"HSE06": 36, "DD-r²SCAN": 36, "HISS": 36, "r²SCAN": 34}, "Huang_Rhys_factor": {"HSE06": 110.0, "DD-r²SCAN": 110.0, "HISS": 120.0, "r²SCAN": 100.0}}], "electron_capture": {"reaction": "Ba_Hf–Mg_Hf(-2) + e⁻ → Ba_Hf–Mg_Hf(-3)", "centre": "repulsive", "energy_released_eV": {"HSE06": 3.05, "DD-r²SCAN": 3.6, "HISS": 3.29, "r²SCAN": 2.88}, "barrier_rests_on_an_extended_curve_in": "HSE06, DD-r²SCAN, HISS and r²SCAN", "barrier_on_the_curves_eV": {"HSE06": 0.07, "DD-r²SCAN": 0.02, "HISS": 0.08, "r²SCAN": 0.04}, "Marcus's_barrier_eV": {"HSE06": 0.0, "DD-r²SCAN": 0.0, "HISS": 0.01}, "absorbed_light_that_frees_the_carrier_eV": {"HSE06": 5.56, "DD-r²SCAN": 6.23, "HISS": 6.35, "r²SCAN": 4.58}, "no_cross_section": "No usable electron–phonon coupling was obtained."}, "hole_capture": {"reaction": "Ba_Hf–Mg_Hf(-3) + h⁺ → Ba_Hf–Mg_Hf(-2)", "centre": "attractive", "energy_released_eV": {"HSE06": 2.67, "DD-r²SCAN": 2.98, "HISS": 3.29, "r²SCAN": 1.7}, "barrier_on_the_curves_eV": {"HSE06": 0.01, "DD-r²SCAN": 0.04, "HISS": 0.01, "r²SCAN": 0.0}, "Marcus's_barrier_eV": {"HSE06": 0.03, "DD-r²SCAN": 0.01, "HISS": 0.01}, "emitted_light_eV": {"HSE06": 0.16, "DD-r²SCAN": 0.35, "HISS": 0.22}, "no_cross_section": "No usable electron–phonon coupling was obtained."}, "agreement_between_methods": {"the_level_lies": {"in the gap's lower half": "HSE06, DD-r²SCAN and r²SCAN", "in the gap's upper half": "HISS"}, "the_lower_barrier_on_the_curves_is": {"the hole's": "HSE06 and HISS", "neither, within 0.05 eV or both too high": "DD-r²SCAN and r²SCAN"}, "the_electron's_capture_is": {"not inverted": "HSE06, DD-r²SCAN, HISS and r²SCAN"}, "the_hole's_capture_is": {"inverted": "HSE06, DD-r²SCAN, HISS and r²SCAN"}, "range_of_λ_among_the_hybrids_as_percent_of_its_mean": 14}, "atoms_in_HSE06": {"orbital_that_takes_the_carrier": "By Löwdin's projections at x = 0.5 and one k-point, which can make like atoms differ, it has 46% on O1 (mostly p) and 41% on O2 (mostly p), and 1% on the half of the atoms that is furthest from the defect.", "bonds_and_near_distances_that_change_most_Å_from_-2_to_-3": ["O1–O2 1.443 → 2.028", "O1–Ba1 2.646 → 2.429", "O5–Ba1 2.945 → 3.130", "O12–Ba1 2.944 → 2.797", "Hf2–O2 2.220 → 2.074", "O3–Ba1 3.285 → 3.403"], "columns": "atom | place at x = 0, in Å from the defect's middle | move to x = 1, in Å | moments at x = 0 and 1, in μB | Bader charges likewise", "nearest_atoms": ["O1 | 0.85 0.04 0.60 | -0.26 0.23 -0.21 | 0.00 0.53 | -0.78 -1.08", "Ba1 | -1.46 1.06 -0.17 | -0.14 0.08 0.01 | 0.00 0.04 | 1.58 1.56", "Mg1 | 0.89 -1.49 -0.69 | 0.00 0.10 0.05 | 0.00 0.00 | 1.76 1.76", "O2 | 2.12 0.04 1.29 | 0.19 0.04 0.16 | 0.00 0.38 | -0.77 -1.14", "O3 | -0.96 -2.14 -0.70 | 0.01 -0.01 -0.02 | 0.00 0.00 | -1.43 -1.42", "O4 | 2.03 -2.76 -1.69 | -0.01 0.02 0.02 | 0.00 0.00 | -1.46 -1.45", "O5 | 0.05 -0.38 -2.25 | 0.01 -0.03 -0.07 | 0.00 0.00 | -1.42 -1.41", "O6 | 1.61 -2.60 0.99 | -0.01 0.02 0.01 | 0.00 0.00 | -1.44 -1.45", "Hf1 | 0.48 1.12 2.41 | 0.06 -0.08 -0.09 | 0.00 -0.01 | 2.71 2.72", "O7 | -0.84 3.27 -0.73 | 0.00 0.03 -0.01 | 0.00 0.00 | -1.34 -1.34", "O8 | -2.86 -0.20 -1.63 | -0.02 -0.02 -0.03 | 0.00 0.00 | -1.39 -1.39", "O9 | 2.56 0.01 -1.50 | 0.00 -0.02 0.00 | 0.00 0.00 | -1.42 -1.43", "O10 | -1.19 2.10 2.15 | 0.04 0.01 -0.02 | 0.00 0.00 | -1.34 -1.35", "O11 | -3.22 -0.24 1.22 | -0.03 -0.02 0.01 | 0.00 0.00 | -1.39 -1.39", "O12 | -3.63 2.62 1.06 | -0.01 0.00 -0.01 | 0.00 0.00 | -1.39 -1.40", "Hf2 | 2.68 -1.65 2.62 | 0.01 0.05 -0.01 | 0.00 0.01 | 2.75 2.75"]}, "curves_in_HSE06": {"columns": "x | Q in u½Å | the cell's energy in eV above its own minimum, of Ba_Hf–Mg_Hf(-2) | of Ba_Hf–Mg_Hf(-3). Brackets mark a point that the curve leaves out, as one charge's electrons are changing their state there or before it, and a dash one that wasn't obtained.", "points": ["-0.54 | -2.16 | 2.653 | (6.192)", "-0.42 | -1.70 | 1.444 | (4.985)", "-0.30 | -1.19 | 0.632 | (4.175)", "-0.19 | -0.76 | 0.231 | (3.774)", "0.00 | 0.00 | 0.000 | (3.498)", "0.25 | 1.01 | 0.276 | 1.985", "0.50 | 2.02 | 0.892 | 0.780", "0.75 | 3.02 | 1.603 | 0.173", "1.00 | 4.03 | 2.224 | 0.000", "1.22 | 4.91 | 2.653 | 0.108", "1.52 | 6.15 | 3.184 | 0.556", "1.87 | 7.52 | (3.866) | 1.355", "2.26 | 9.10 | – | 2.592"]}, "host_crystal": {"primitive_cell_Å": ["5.1136 0.0000 -0.0068", "0.0000 5.1816 0.0000", "-0.8647 0.0000 5.2237"], "supercell_matrix": [[-1, 2, -1], [1, 2, 1], [2, -1, -1]], "nearest_image_Å": 12.4, "means_over_directions_in_r²SCAN": {"optical_permittivity": 4.55, "static_permittivity": 17.6, "mean_longitudinal_optical_phonon_meV": 83}, "masses_of_one_band_and_valley_in_HSE06": {"electron": {"density_of_states": 1.6, "harmonic_mean": 1.3}, "hole": {"density_of_states": 3.1, "harmonic_mean": 2.7}}}, "notes_on_the_results": {"notes_with_values_in_HSE06_unless_they_name_another_method": ["At the other charge's structure Ba_Hf–Mg_Hf(-2) has a lower electronic state than the one whose values are given: by 0.20 eV in HSE06 (net spin 0 μB), 0.28 eV in DD-r²SCAN (net spin 0 μB), 0.34 eV in HISS (net spin 0 μB) and 0.20 eV in r²SCAN (net spin 0 μB)."]}, "run_times": ["HSE06 relaxation and search for lower electronic states in our DFT code, 3 runs (144 atoms): 31 to 44 s each on one H100.", "HSE06 in our DFT code: both charges' relaxations, the points of both curves, and the searches for lower electronic states (144 atoms): 298 s on one H100.", "HSE06 relaxation of the perfect supercell, and band edges in the primitive cell, in our DFT code (144 atoms): 19 s on one H200.", "DD-r²SCAN in our DFT code: both charges' relaxations, the points of both curves, and the searches for lower electronic states (144 atoms): 355 s on one H100.", "DD-r²SCAN relaxation of the perfect supercell, and band edges in the primitive cell, in our DFT code (144 atoms): 17 s on one H200.", "HISS in our DFT code: both charges' relaxations, the points of both curves, and the searches for lower electronic states (144 atoms): 425 s on one H100.", "HISS relaxation of the perfect supercell, and band edges in the primitive cell, in our DFT code (144 atoms): 49 s on one H200.", "r²SCAN in our DFT code: both charges' relaxations, the points of both curves, and the searches for lower electronic states (144 atoms): 1,493 s on 32 vCPUs (AMD EPYC 9755).", "r²SCAN relaxation of the perfect supercell, and band edges in the primitive cell, in our DFT code (144 atoms): 20 s on 32 vCPUs (AMD EPYC)."]}